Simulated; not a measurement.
{"formula": "Y4Mg3Pt", "space_group": "P4/mmm", "property": "electric field gradients and quadrupole couplings", "method": {"name": "r²SCAN", "program": "dft", "known_error": "These runs use the DFT code's usual PAW data, as the ground state did."}, "notes": ["The gradients are for atoms at rest. Vzz is the tensor's principal value of largest size. A coupling is the size of eQVzz/h, for the isotope's tabulated quadrupole moment Q (Stone, IAEA, INDC(NDS)-0833, 2021). A site's number counts its element's sites in the structure's order.", "Spin–orbit coupling is left out, which can move the gradients at and beside Pt. In our tests it moved some heavy elements' by next to nothing, and Bi's in Bi₂Se₃ by over half.", "We haven't compared a gradient at Pt with measurement, so the known error doesn't cover it.", "The gradients are those of the magnetic state, whose order, uneven filling of the orbitals or slight distortion can give a site a gradient or an asymmetry that the structure's symmetry forbids. Where it makes a site's atoms differ, the largest is given. An NQR line leaves out the hyperfine field of that order, which would split it."], "caution": "Some of these results are doubtful; see the notes after them.", "structure": {"cell": {"a": 3.661, "c": 15.349}, "sites": [["Y", "2g", 0, 0, 0.1315], ["Y", "2g", 0, 0, 0.3954], ["Mg", "1c", 0.5, 0.5, 0], ["Mg", "2h", 0.5, 0.5, 0.26], ["Pt", "1d", 0.5, 0.5, 0.5]], "relaxed_in": "r²SCAN", "starting_structure": "a calculated one from the Alexandria database"}, "values": {"sites": {"Y1": {"Vzz_1e21_V_per_m2": null}, "Y2": {"Vzz_1e21_V_per_m2": 2.3, "asymmetry": 0.0}, "Mg1": {"Vzz_1e21_V_per_m2": 0.09, "asymmetry": 0.0, "isotope": "25Mg", "quadrupole_coupling_size_MHz": 0.417, "highest_NQR_line_MHz": 0.125}, "Mg2": {"Vzz_1e21_V_per_m2": 0.34, "asymmetry": 0.0, "isotope": "25Mg", "quadrupole_coupling_size_MHz": 1.64, "highest_NQR_line_MHz": 0.492}, "Pt": {"Vzz_1e21_V_per_m2": -12.7, "asymmetry": 0.0, "Vzz_axis": "along c"}}}, "ground_state": {"method": "r²SCAN", "program": "dft", "energy_above_hull_meV_per_atom": 41, "magnetic_order": "antiferromagnetic", "kind_of_order_is_decided_in_this_method": false}, "notes_on_the_results": {"notes": ["In 10²¹ V/m², Vzz comes out as +0.07 (asymmetry 0.00) at Y1. That isn't given as a value, since it changes much with the k-points.", "By Löwdin's projections in the DFT code, Pt's d orbitals hold 9.05 electrons, and dxy + dx²−y² − (dxz + dyz)/2 − dz² is +0.01, with z along the axis of Vzz. These counts move charge from anions to cations, so they compare only between sites with like neighbours, and to about 0.03 electron. A positive imbalance makes Vzz more positive, but uneven p orbitals, which aren't counted, often outweigh it.", "The gradient at Pt is what is left of large parts that cancel.", "At Y2, Mg1 and Mg2, a coarser mesh of k-points may change the gradient by up to a quarter, or by 0.04 × 10²¹ V/m² where it is small.", "The remaining notes are on the crystal's structure and ground state.", "The magnetic order is undecided, since the lowest states are too close to rank with confidence. DFT often gives a metal weak moments that the real one lacks, so this one's may not be real."]}, "run_times": {"this_property": ["r²SCAN single point with electric field gradients (16 atoms, 576 k-points, spin-polarised): 4.1 min on 16 vCPUs (Intel Xeon).", "r²SCAN single point with electric field gradients on a coarser k-mesh as a check (16 atoms, 242 k-points, spin-polarised): 69 s on 4 vCPUs (Intel Xeon).", "r²SCAN single point (16 atoms, 242 k-points, spin-polarised): 61 s on 16 vCPUs (AMD EPYC).", "Together these used 86 vCPU-minutes."]}}